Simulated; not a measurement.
{"property": "migration barrier of a dopant or an impurity", "host": "GaSb", "host_structure": "zinc-blende", "guest": "Ti", "defect": "interstitial Ti", "charge": 1, "unpaired_electrons": 3, "choice_of_charge": "A rough first look in r²SCAN tried the charges +2, +1 and 0, and set aside 0, for which it had no lowest form that held its carriers. This one was taken as the lowest of the rest over part of the gap. It needn't be the stable one at a given Fermi level.", "definition": "The highest point of the lowest path that was found on which the guest can travel without end in at least one direction, counted from the defect's lowest form (a form is a relaxed local minimum), at a fixed charge and spin. As for diffusion in equilibrium, the path needn't pass through that form, though a guest that starts there has to get out of it first. The guest may take a host atom's site while that atom stays beside it (within 3.3 Å for the lowest form, unless the path has a lower one, and about 4.7 Å on the way, or 0.3 Å more in the larger cell). It leaves out the energy to form the defect, and any trapping at others.", "method": "Plane-wave PAW DFT in our DFT code, on the host's r²SCAN lattice, with the supercell fixed and all atoms free. Forms were relaxed from many starts and joined by climbing-image elastic bands, in r²SCAN at 420 eV, in 64 sites with 2×2×2 k-points. The search then went on from its low forms and hops in 128 sites with one mean-value k-point. In all it took 103 relaxations and 41 bands in r²SCAN. r²SCAN's barrier is from single points on the deciding structures, at 520 eV with 2×2×2 k-points. HSE06's adds to each of those the change from r²SCAN to HSE06 in the 64-site cell, where both relaxed the forms and the bands. HSE06 had no search of its own. The number of unpaired electrons was held, and a path on which it changes could be lower. A charged cell has a uniform background, and no correction, which would nearly cancel in a barrier. There is no zero-point, thermal, spin–orbit or added dispersion term.", "known_errors": "Against measured barriers of interstitials, r²SCAN missed 13 in covalent semiconductors, mostly silicon, by 0.11 eV on average (at worst 0.75 too low); 5 of H, Li and He in TiO₂, SnO₂ and In₂O₃ by 0.42 eV on average (at worst 1.15 too low); and 10 loosely measured ones, most in nitrides, by 0.43 eV on average (at worst 1.15 too low). HSE06 did about as well. None was of a halogen or in HfO₂, ZrO₂ or Al₂O₃, and a measured barrier can include trapping or be along a harder direction. The search can miss a lower form or path. A second one, with other random starts and twice the effort, moved 3 of 97 barriers by over 0.1 eV. VASP, on the same structures, came within 0.02 eV of 18 r²SCAN barriers of closed-shell defects in hosts with a gap, on average, and 0.11 at worst.", "doubts": ["Some of these results are doubtful; see the notes after them."], "migration_barrier_eV": {"r2SCAN": 1.33, "HSE06": null}, "r2SCAN_barrier_is_for_travel": "in all three dimensions", "why_null": {"HSE06": "Its elastic band in the smaller cell didn't converge to a saddle."}, "directions": {"about": "These are r²SCAN's as relaxed, and those by extent count from form A. Directions and planes are in the conventional cell, and stand for their equivalents, which together may span more dimensions than one path does. All but the lowest had a lighter search, and so are upper bounds.", "r2SCAN_barriers_by_extent_of_travel_eV": {"in all three dimensions": 1.32}}, "path": {"about": "Structures and energies here are r²SCAN's as relaxed, before the final single points, and energies count from form A. A letter stands for all of a form's copies by symmetry, and a hop may be taken either way. Up to five of the lowest forms are listed, with those on the path. Other atoms than those named may lie well off their sites.", "forms": {"A": {"r2SCAN_energy_eV": 0.0, "is": "Ti between the sites. Nearest to the guest are 4 Ga at 2.74 to 2.75 Å and 6 Sb at 3.10 to 3.11 Å."}, "B": {"r2SCAN_energy_eV": 0.9, "is": "Ti between the sites. Nearest to the guest are 4 Sb at 2.77 to 2.78 Å and 6 Ga at 3.08 to 3.12 Å."}, "C": {"r2SCAN_energy_eV": 1.05, "is": "Ti between the sites. Nearest to the guest are 4 Sb at 2.76 to 2.99 Å, 3 Ga at 2.82 to 2.84 Å and 3 Ga at 3.40 to 3.43 Å."}, "D": {"r2SCAN_energy_eV": 1.27, "is": "Ti on a site of Ga, with a displaced Ga atom 2.6 Å from it. Nearest to the guest are 1 Ga at 2.59 Å and 4 Sb at 2.73 to 2.75 Å."}}, "hops": [{"hop": 1, "between": ["A", "B"], "largest_moves": "Ti by 2.7 Å", "r2SCAN_energies_along_it_eV": [0.0, 0.19, 1.1, 1.32, 1.11, 1.06, 0.91], "is_the_highest": true, "its_moments_or_occupations_change_on_the_way": true}], "a_sequence_of_hops_that_repeats": [1, 1], "at_the_highest_saddle": "Nearest to the guest are 3 Ga at 2.64 to 2.72 Å and 3 Sb at 2.72 to 2.75 Å."}, "other_spins_with_energies_over_this_lowest_form": [{"unpaired_electrons": 1, "lowest_form_eV": {"r2SCAN_in_the_smaller_cell": 0.42}, "top_of_its_path_eV": {"r2SCAN_in_the_smaller_cell": 1.44}}], "r2SCAN_as_relaxed_by_sites_in_the_supercell_eV": {"64": 1.33, "128": 1.32, "64, for the larger cell's form and saddle": 1.34}, "structures": {"about": "The cells are the host's r²SCAN ones. The atoms are those within 4.5 Å of the guest, in Å from it, as r²SCAN relaxed them. The saddle needn't lie beside the lowest form.", "space_group": "F-43m (216)", "conventional_cell_ang": [[6.132, 0.0, 0.0], [0.0, 6.132, 0.0], [0.0, 0.0, 6.132]], "supercell_ang": [[0.0, 12.265, 12.265], [12.265, 0.0, 12.265], [12.265, 12.265, 0.0]], "lowest_form": ["Ti 0.00 0.00 0.00", "Ga 1.58 1.58 -1.58", "Ga 1.58 -1.58 1.58", "Ga -1.59 -1.59 -1.58", "Ga -1.59 1.58 1.59", "Sb 3.10 0.00 0.00", "Sb -0.01 0.00 -3.10", "Sb -0.01 3.10 0.00", "Sb -0.01 -3.10 0.00", "Sb -0.01 0.00 3.10", "Sb -3.11 0.00 0.00"], "highest_saddle": ["Ti 0.00 0.00 0.00", "Ga -2.43 0.73 0.73", "Ga 0.76 -2.49 0.78", "Ga 0.76 0.78 -2.49", "Sb 2.43 -0.86 -0.86", "Sb -0.82 2.45 -0.94", "Sb -0.82 -0.94 2.45", "Sb 2.22 2.19 2.19", "Ga 0.74 0.70 3.83", "Ga 0.74 3.83 0.70", "Ga 3.86 0.72 0.72", "Ga -2.33 -2.34 -2.34", "Sb -3.90 -0.83 -0.83", "Sb -0.81 -3.91 -0.82", "Sb -0.81 -0.82 -3.91"]}, "notes_on_the_results": {"doubts": ["The search reached its limit of time before it had tried every likely hop, so a lower path is likelier than usual."]}, "warnings_in_any_run_including_those_set_aside": {"cutoff_below_recommended": "The cutoff of 420 eV is below the recommended 500 eV.", "changed_orbitals": "An atom's p, d or f electrons moved to other orbitals or atoms between two SCF runs.", "neb_electronic_states": "The barrier may be based on energies from two different electronic states.", "neb_end_point": "The last end point has a residual force of 0.1 eV/Å, so the barrier from this end point is underestimated."}, "run_times": ["a first look at one charge, with several r²SCAN relaxations side by side, in our DFT code (65 atoms): 2,762 s on 16 vCPUs (AMD EPYC).", "a stretch of the search, which is many r²SCAN relaxations and elastic bands, in our DFT code, 12 runs (65 to 129 atoms): 2,538 to 7,576 s each on 32 vCPUs (AMD EPYC).", "r²SCAN single point, in our DFT code, 6 runs (65 atoms): 84 to 217 s each on 16 vCPUs (AMD EPYC).", "r²SCAN single point, at the higher cutoff and on the finer mesh, in our DFT code, 2 runs (129 atoms): 459 to 784 s each on 16 vCPUs (AMD EPYC).", "relaxations in r²SCAN and then in HSE06, in our DFT code (65 atoms): 1,059 s on 16 vCPUs (AMD EPYC).", "elastic bands in r²SCAN and then in HSE06, with their ends' relaxations, in our DFT code, 2 runs (65 atoms): 1,704 to 2,146 s each on 32 vCPUs (AMD EPYC, Intel Xeon).", "HSE06 single point, in our DFT code (65 atoms): 495 s on 16 vCPUs (AMD EPYC).", "HSE06 single point, in our DFT code (65 atoms): 800 s on 32 vCPUs (AMD EPYC)."]}